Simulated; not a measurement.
{"formula": "LaUO4", "space_group": "R-3m", "property": "band gap", "method": {"name": "HSE06, without phonons or spin–orbit coupling", "program": "dft", "known_error": "We have no test on such magnets, and in our tests on four magnetic dioxides of actinides HSE06 missed the measured gap by 0.3 eV on average."}, "notes": ["Whether the gap is direct is judged in the zone of the magnetic cell, which is twice as large as the crystal's primitive cell and folds its bands.", "Spin–orbit coupling, which is left out, splits a partly filled f shell, and may change this gap markedly.", "The remaining notes are on the crystal's structure and ground state.", "The ground state's moments on uranium are the spins alone, without the orbital moments that spin–orbit coupling brings. The real moments on uranium, and their order, may be quite different, or they may vanish.", "An order of f orbitals can distort a crystal far more here than it really does.", "r²SCAN+U can choose the wrong magnetic order, or give one to a crystal that really has none."], "caution": "The crystal's structure or ground state is in some doubt; see the notes after the results.", "structure": {"cell": {"a": 3.953, "c": 18.675}, "sites": [["La", "3a", 0, 0, 0], ["U", "3b", 0, 0, 0.5], ["O", "6c", 0, 0, 0.1351], ["O", "6c", 0, 0, 0.3859]], "relaxed_in": "r²SCAN+U (U = 1 eV on uranium)", "starting_structure": "a calculated one from the Materials Project"}, "values": {"band_gap_eV": 2.83, "gap_type": "indirect", "least_direct_gap_eV": 2.95, "band_gap_with_spin_orbit_eV": null, "sizes_of_the_largest_moments_within_atomic_spheres_μB": {"U": 0.87}}, "ground_state": {"method": "r²SCAN+U", "program": "dft", "energy_above_hull_meV_per_atom": 0, "band_gap_eV": 1.46, "band_gap_with_spin_orbit_eV": 1.24, "magnetic_order": "antiferromagnetic"}, "notes_on_the_results": {"notes": ["HSE06 with spin–orbit coupling isn't set up here for magnets. The change that the coupling makes in r²SCAN+U would leave a gap of 2.61 eV, but what it does to this partly filled shell there needn't hold in HSE06.", "The remaining notes are on the crystal's structure and ground state.", "Learned potentials relaxed some other structures of this formula and put them higher, and DFT didn't calculate them, so one may still be lower.", "An order of the f orbitals strains the crystal by up to 2.4% and shifts atoms by up to 0.03 Å, which is averaged out in the structure that is given."]}, "run_times": {"this_property": ["HSE06 single point, 2 runs (12 atoms, 48 k-points, spin-polarised): 7.4 to 10 min each on 16 vCPUs (Intel Xeon).", "PBEsol+U single point, 2 runs (12 atoms, 16 k-points, spin-polarised): 13 to 38 s each on 4 vCPUs (Intel Xeon).", "PBEsol+U search for the lowest filling of the orbitals (12 atoms, 16 k-points, spin-polarised, light settings): 90 s on 4 vCPUs (Intel Xeon).", "Together these used 4.9 vCPU-hours."]}}